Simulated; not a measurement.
{"material": "amorphous SiO₂/largely crystalline HfO₂ with an oxide layer of Ge", "family": "dipole layers between amorphous silica and largely crystalline hafnia", "design": {"dopant": "Ge", "codopant": null, "share": 50}, "added_cations_1e14_per_cm2": {"Ge": 7.26}, "method": "Learned potentials made this structure. NEP89 quenched the two films, and PET-MAD relaxed them, and then, with every mass set to 25 u, melted the middle of the stack at 5000 K, held it at 3200 K for 4.5 ps, cooled it to 1400 K in 9 ps and then to 100 K, and relaxed it. r²SCAN at 500 eV (PAW, Γ point, dipole correction) then relaxed it for up to 12 steps, towards 0.12 eV/Å. Atoms tagged 0 stayed where the potentials put them, and those tagged 2 moved as one body. The undoped stacks' and crystalline oxides' values were calculated beforehand in the DFT code, with the same PAW files. A threshold shift is the vacuum step of a blank, which is the same stack with a layer of HfO₂, less this stack's.", "check_against_measurements": "This method missed its check: for six elements, differences between mean shifts were 0.32 V off, where 0.25 was allowed and predicting no change gives 0.44. That supports a large change's direction, and not its size. The other quantities are unchecked. No measured shift was compared for Ge.", "limits": "There is no silicon channel, gate metal or fixed charge, and the layer was put at the interface by hand. The potentials have no explicit long-range electrostatics. PET-MAD's energies favour large dipoles more than r²SCAN's do, so it probably exaggerates differences between layers. The slab's free faces can set its gap. The melt's height is fixed by an assumed volume for each oxide, which the added thickness mostly repeats.", "note": "This is one small glass. Its step scatters from glass to glass by 0.6 to 1.2 V, depending on the layer, so only the mean of many is a prediction. A state's shares are as the DFT code divides it among the atoms, and another division would give other shares.", "zero_of_the_shifts": "The blank only adds HfO₂ to HfO₂, which should shift nothing, yet its vacuum step lies 0.26 ± 0.05 V from that of the stack with no layer, for an unknown cause. So the zero of these shifts is unsure by about that much, and those from the blank were mostly more negative than the measured ones.", "threshold_shift_of_all_cells_V": {"mean": 0.011, "standard_error": 0.078, "cells": 122, "mean_from_the_stack_with_no_layer": 0.277}, "r2SCAN": {"vacuum_step_hafnia_less_silica_eV": -1.561, "slab_gap_eV": 4.409, "highest_filled_state_shares": {"O": 0.94, "Si": 0.0, "Hf": 0.06, "Ge": 0.0}, "lowest_empty_state_shares": {"O": 0.42, "Si": 0.0, "Hf": 0.53, "Ge": 0.05}, "threshold_shift_V": -0.294, "largest_force_left_eV_per_angstrom": 0.085, "dopants": {"Ge": {"effective_coordination_number": 4.04, "oxygen_bond_angstrom": 1.763, "share_of_its_oxygens_on_Si": 0.48, "share_of_its_oxygens_on_Hf": 0.37}}, "Si_O_Si_bridges": 41, "oxygens_on_one_Si": 14, "O_O_bonds": 0}, "structure_from_the_learned_potentials": {"cell_angstrom": [10.5, 10.5, 29.0], "elements": "O O O O O O O O O O Si O O Si O Si O Si Si Si O O Si O Si Si O O O O O O O O O Si Si Si Si O O O O Si Si Si Si O O O O O O Si O Si Si Si O Si Si O O O Si O O O O O O O Hf O O Hf O O O Hf Hf O Hf O Hf Hf Hf Hf O Hf O O Hf O O O Hf Hf Hf O O O O O O O O O O O O Hf Hf O Hf Hf O O O Hf O O Hf O O O O O Hf O O O O O O Hf O O Hf O O O O Hf O O Ge O O O Ge Ge Ge O O O Ge O O Ge Ge O O O O O Ge O", "tags": "000000101001100110010111001110000001011111110011010100101011101010111111111211222211112211212122112222211112221211221211111121212122122122112222111111111111111111111111", "positions_angstrom": [[5.554, 1.892, 6.134], [6.562, 4.452, 5.626], [10.26, 9.547, 7.571], [0.335, 1.472, 8.69], [4.855, 10.169, 7.498], [3.696, 0.195, 5.158], [0.196, 3.702, 12.769], [0.95, 10.071, 5.244], [1.223, 7.777, 11.815], [6.982, 8.707, 7.599], [5.445, 3.518, 6.428], [3.616, 7.963, 13.16], [3.817, 3.47, 11.097], [2.313, 3.588, 6.062], [0.058, 5.784, 7.837], [3.603, 7.404, 9.661], [2.215, 5.248, 12.435], [0.138, 5.9, 6.222], [1.889, 1.726, 8.294], [4.019, 8.027, 14.759], [4.656, 7.613, 8.404], [2.272, 6.634, 9.14], [2.604, 8.612, 12.091], [8.008, 3.482, 9.175], [2.177, 0.62, 5.618], [10.296, 10.442, 8.9], [6.749, 1.435, 10.699], [0.049, 1.18, 13.376], [9.522, 2.113, 11.072], [8.821, 9.131, 5.541], [3.919, 3.954, 5.97], [5.776, 3.847, 8.018], [0.394, 7.495, 5.873], [2.238, 0.575, 7.226], [6.264, 9.827, 5.358], [5.894, 0.122, 11.102], [7.304, 8.705, 5.986], [3.374, 1.909, 10.968], [0.697, 6.165, 9.263], [0.481, 9.791, 10.197], [8.708, 0.383, 9.141], [6.548, 5.348, 10.207], [3.197, 8.724, 10.558], [3.626, 4.424, 12.407], [7.601, 5.665, 6.068], [6.919, 4.729, 8.822], [9.748, 2.405, 12.626], [5.501, 8.725, 14.866], [7.612, 5.646, 7.69], [4.459, 6.606, 10.75], [9.173, 5.46, 5.622], [0.239, 9.56, 15.999], [2.057, 3.175, 7.609], [10.387, 9.056, 6.029], [2.051, 1.835, 11.883], [5.102, 0.3, 6.014], [5.798, 6.043, 11.443], [5.566, 8.991, 8.364], [0.551, 5.065, 10.453], [1.643, 0.93, 13.153], [0.587, 5.105, 12.091], [7.103, 7.134, 5.531], [6.971, 6.889, 12.127], [1.957, 2.213, 5.195], [0.024, 8.409, 10.91], [1.336, 4.87, 5.712], [5.814, 9.544, 9.87], [9.854, 6.076, 12.67], [2.967, 1.588, 9.458], [10.234, 7.386, 9.709], [4.435, 0.782, 11.442], [6.443, 9.809, 12.391], [4.792, 3.201, 18.325], [1.137, 1.351, 20.129], [9.746, 1.245, 18.166], [1.262, 7.168, 22.31], [4.087, 2.727, 16.208], [1.439, 6.658, 16.764], [8.262, 5.802, 23.786], [10.012, 4.503, 23.414], [4.764, 1.918, 22.313], [4.764, 5.799, 23.782], [10.055, 5.489, 19.587], [8.223, 1.71, 20.115], [9.226, 0.202, 16.336], [8.452, 8.081, 18.466], [6.51, 9.751, 23.412], [6.515, 4.506, 23.413], [8.4, 2.187, 16.231], [6.535, 0.502, 19.716], [6.511, 8.279, 22.02], [6.403, 7.299, 18.312], [1.261, 1.917, 22.314], [1.245, 6.796, 20.171], [1.261, 8.608, 23.835], [8.26, 0.55, 23.789], [3.112, 0.569, 19.693], [9.82, 0.081, 19.795], [10.01, 9.753, 23.413], [3.013, 3.028, 22.028], [10.012, 3.029, 22.027], [8.259, 8.608, 23.832], [4.766, 3.359, 23.839], [2.302, 9.92, 18.437], [10.296, 9.013, 18.733], [4.786, 6.971, 20.246], [1.919, 4.342, 15.433], [4.759, 0.549, 23.785], [10.012, 8.278, 22.023], [3.012, 8.28, 22.023], [2.99, 8.854, 15.666], [8.262, 7.167, 22.307], [2.926, 5.765, 19.619], [7.949, 9.56, 17.195], [4.761, 7.167, 22.308], [3.013, 4.503, 23.415], [1.439, 4.341, 19.55], [1.263, 5.798, 23.783], [8.237, 4.385, 19.9], [6.591, 5.564, 19.694], [9.93, 3.889, 18.152], [3.692, 3.476, 13.732], [1.606, 8.635, 17.072], [6.56, 4.298, 18.026], [8.263, 3.36, 23.839], [9.482, 6.501, 18.02], [10.009, 5.75, 21.827], [4.928, 9.721, 19.298], [8.262, 1.916, 22.314], [3.009, 2.198, 18.541], [1.261, 3.356, 23.842], [3.004, 0.501, 21.828], [8.02, 9.617, 19.902], [3.012, 5.752, 21.828], [10.008, 0.5, 21.829], [0.956, 2.631, 18.468], [4.762, 8.607, 23.836], [6.509, 0.501, 21.828], [8.133, 2.984, 18.31], [8.24, 6.913, 20.218], [1.259, 0.548, 23.787], [6.514, 5.751, 21.825], [6.515, 3.03, 22.025], [3.01, 9.754, 23.413], [3.483, 4.865, 17.717], [5.812, 1.471, 14.264], [4.876, 8.035, 18.814], [8.335, 2.64, 13.328], [1.13, 2.025, 16.607], [7.918, 0.205, 14.681], [6.891, 9.39, 14.03], [8.574, 7.288, 12.717], [7.443, 2.143, 14.729], [3.363, 7.453, 18.23], [4.745, 4.48, 19.869], [5.074, 5.156, 12.579], [2.75, 5.651, 16.281], [3.981, 6.455, 15.291], [6.375, 1.75, 18.155], [2.355, 2.655, 15.587], [8.236, 1.907, 9.918], [2.04, 9.944, 12.761], [9.183, 8.628, 11.761], [8.104, 8.083, 14.195], [6.537, 3.752, 15.056], [2.477, 1.334, 14.463], [5.036, 2.978, 14.707], [4.854, 1.687, 20.195]]}, "structure_after_r2SCAN": {"cell_angstrom": [10.5, 10.5, 29.0], "elements": "O O O O O O O O O O Si O O Si O Si O Si Si Si O O Si O Si Si O O O O O O O O O Si Si Si Si O O O O Si Si Si Si O O O O O O Si O Si Si Si O Si Si O O O Si O O O O O O O Hf O O Hf O O O Hf Hf O Hf O Hf Hf Hf Hf O Hf O O Hf O O O Hf Hf Hf O O O O O O O O O O O O Hf Hf O Hf Hf O O O Hf O O Hf O O O O O Hf O O O O O O Hf O O Hf O O O O Hf O O Ge O O O Ge Ge Ge O O O Ge O O Ge Ge O O O O O Ge O", "tags": "000000101001100110010111001110000001011111110011010100101011101010111111111211222211112211212122112222211112221211221211111121212122122122112222111111111111111111111111", "positions_angstrom": [[5.554, 1.892, 6.134], [6.562, 4.452, 5.626], [10.26, 9.547, 7.571], [0.335, 1.472, 8.69], [4.855, 10.169, 7.498], [3.696, 0.195, 5.158], [0.12, 3.659, 12.791], [0.95, 10.071, 5.244], [1.168, 7.8, 11.854], [6.982, 8.707, 7.599], [5.445, 3.518, 6.428], [3.52, 7.871, 13.231], [3.789, 3.436, 11.129], [2.313, 3.588, 6.062], [0.058, 5.784, 7.837], [3.602, 7.387, 9.671], [2.156, 5.204, 12.436], [0.138, 5.9, 6.222], [1.889, 1.726, 8.294], [3.954, 7.955, 14.818], [4.656, 7.613, 8.404], [2.265, 6.63, 9.145], [2.568, 8.584, 12.144], [8.003, 3.459, 9.129], [2.177, 0.62, 5.618], [10.296, 10.442, 8.9], [6.699, 1.416, 10.675], [-0.042, 1.097, 13.314], [9.361, 2.146, 11.148], [8.821, 9.131, 5.541], [3.919, 3.954, 5.97], [5.776, 3.847, 8.018], [0.394, 7.495, 5.873], [2.238, 0.575, 7.226], [6.264, 9.827, 5.358], [5.862, 0.101, 11.104], [7.304, 8.705, 5.986], [3.345, 1.879, 10.989], [0.696, 6.148, 9.267], [0.467, 9.787, 10.203], [8.709, 0.386, 9.146], [6.557, 5.277, 10.243], [3.2, 8.673, 10.623], [3.574, 4.387, 12.438], [7.601, 5.665, 6.068], [6.919, 4.729, 8.822], [9.637, 2.373, 12.7], [5.458, 8.594, 14.858], [7.612, 5.646, 7.69], [4.452, 6.538, 10.718], [9.173, 5.46, 5.622], [0.08, 9.63, 16.129], [2.057, 3.175, 7.609], [10.387, 9.056, 6.029], [2.026, 1.795, 11.909], [5.102, 0.3, 6.014], [5.766, 5.982, 11.452], [5.566, 8.991, 8.364], [0.527, 5.032, 10.442], [1.562, 0.906, 13.168], [0.533, 5.046, 12.086], [7.103, 7.134, 5.531], [6.91, 6.88, 12.123], [1.957, 2.213, 5.195], [-0.006, 8.404, 10.905], [1.336, 4.87, 5.712], [5.806, 9.518, 9.878], [9.808, 6.044, 12.63], [2.949, 1.577, 9.471], [10.24, 7.372, 9.708], [4.405, 0.751, 11.45], [6.404, 9.803, 12.41], [4.357, 3.136, 18.403], [0.709, 1.207, 20.333], [9.396, 1.09, 18.335], [0.803, 6.963, 22.543], [3.804, 2.724, 16.293], [1.178, 6.725, 16.632], [7.803, 5.597, 24.018], [9.553, 4.298, 23.647], [4.305, 1.714, 22.546], [4.305, 5.594, 24.015], [9.62, 5.305, 19.83], [7.782, 1.548, 20.322], [8.927, 0.043, 16.504], [8.097, 7.927, 18.644], [6.051, 9.547, 23.645], [6.056, 4.301, 23.646], [8.032, 2.015, 16.459], [6.056, 0.384, 19.955], [6.052, 8.074, 22.253], [5.984, 7.165, 18.557], [0.802, 1.712, 22.547], [0.807, 6.614, 20.409], [0.802, 8.403, 24.068], [7.801, 0.345, 24.022], [2.67, 0.45, 19.903], [9.362, -0.034, 20.003], [9.551, 9.548, 23.646], [2.554, 2.824, 22.261], [9.553, 2.824, 22.259], [7.8, 8.404, 24.065], [4.306, 3.154, 24.072], [1.933, 9.878, 18.534], [9.858, 8.888, 19.025], [4.321, 6.818, 20.469], [1.745, 4.386, 15.342], [4.3, 0.345, 24.018], [9.553, 8.074, 22.256], [2.553, 8.075, 22.256], [2.977, 8.863, 15.733], [7.802, 6.962, 22.54], [2.48, 5.628, 19.804], [7.72, 9.227, 17.17], [4.302, 6.963, 22.541], [2.554, 4.298, 23.648], [1.033, 4.189, 19.711], [0.804, 5.593, 24.016], [7.765, 4.212, 20.118], [6.159, 5.418, 19.908], [9.492, 3.709, 18.422], [3.603, 3.44, 13.758], [1.51, 8.651, 17.022], [6.151, 4.186, 18.205], [7.804, 3.155, 24.072], [9.152, 6.331, 18.263], [9.55, 5.545, 22.06], [4.488, 9.57, 19.537], [7.803, 1.712, 22.547], [2.632, 2.081, 18.733], [0.802, 3.152, 24.075], [2.546, 0.296, 22.061], [7.527, 9.496, 19.973], [2.553, 5.547, 22.061], [9.549, 0.296, 22.062], [0.568, 2.494, 18.614], [4.303, 8.402, 24.069], [6.05, 0.296, 22.061], [7.692, 2.834, 18.517], [7.808, 6.738, 20.432], [0.8, 0.344, 24.02], [6.055, 5.546, 22.058], [6.056, 2.825, 22.258], [2.552, 9.55, 23.646], [3.021, 4.8, 17.816], [5.636, 1.395, 14.409], [4.457, 7.891, 19.05], [8.3, 2.611, 13.553], [0.829, 2.18, 16.699], [7.783, 0.139, 14.752], [6.828, 9.311, 14.034], [8.532, 7.258, 12.676], [7.27, 2.082, 14.853], [2.936, 7.358, 18.427], [4.278, 4.354, 19.995], [5.014, 5.14, 12.607], [2.487, 5.652, 16.323], [3.832, 6.417, 15.434], [5.903, 1.634, 18.382], [2.072, 2.702, 15.638], [8.187, 1.898, 9.904], [2.068, 9.932, 12.846], [9.12, 8.597, 11.709], [8.09, 8.056, 14.16], [6.35, 3.681, 15.17], [2.251, 1.364, 14.552], [4.847, 2.903, 14.825], [4.386, 1.5, 20.472]]}, "run_times": ["melt and quench of 2 cells with the learned potential PET-MAD, 64 runs (168 atoms): 2,081 to 5,471 s each on 4 vCPUs (AMD EPYC, Intel Xeon).", "r²SCAN relaxation, 127 runs (168 atoms): 105 to 749 s each on 16 vCPUs (AMD EPYC, Intel Xeon).", "HSE06 single point, 4 runs (168 atoms): 431 to 1,491 s each on 16 vCPUs (AMD EPYC, Intel Xeon)."]}